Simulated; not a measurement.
{"formula": "C12H10Cl3N2Sb", "space_group": "P-1", "property": "point defect", "of": {"defect": "C vacancy", "site_is_one_of": [["C", "2i", 0.0294, 0.2763, 0.1711], ["C", "2i", 0.1178, 0.3857, 0.1628], ["C", "2i", 0.2202, 0.0814, 0.2444], ["C", "2i", 0.249, 0.3803, 0.6487], ["C", "2i", 0.2625, 0.3418, 0.201], ["C", "2i", 0.3138, 0.1843, 0.2408], ["C", "2i", 0.3335, 0.4884, 0.6528], ["C", "2i", 0.3495, 0.4591, 0.1993], ["C", "2i", 0.3719, 0.2004, 0.8034], ["C", "2i", 0.4434, 0.4504, 0.7358], ["C", "2i", 0.4627, 0.3007, 0.8114], ["C", "2i", 0.47, 0.434, 0.2608]]}, "method": {"name": "r²SCAN+rVV10 supercell at one k-point, searched from several starting structures in PBEsol, corrected for its size, and set against HSE06's band edges", "program": "VASP 6.6.1, with our DFT code for the band edges and the permittivity, and pydefect 0.10.1 for the correction"}, "notes": ["Only the nearest neighbours are listed, so longer bonds may be left out.", "The remaining notes are on the crystal's structure and ground state.", "The gap in r²SCAN+rVV10 is typically 20 to 30% too narrow, by our tests."], "caution": "Some of these results are doubtful; see the notes after them.", "structure": {"cell": {"a": 8.879, "b": 8.995, "c": 9.318, "alpha": 79.52, "beta": 68.19, "gamma": 75.48}, "sites": [["N", "2i", 0.0794, 0.1264, 0.2121], ["N", "2i", 0.2666, 0.2389, 0.7236], ["H", "2i", 0.0843, 0.6936, 0.8553], ["H", "2i", 0.074, 0.506, 0.1293], ["H", "2i", 0.1635, 0.4065, 0.5852], ["H", "2i", 0.2548, 0.9595, 0.2775], ["H", "2i", 0.3139, 0.6025, 0.5921], ["H", "2i", 0.3081, 0.5733, 0.1482], ["H", "2i", 0.3802, 0.085, 0.864], ["H", "2i", 0.4248, 0.1412, 0.2705], ["H", "2i", 0.455, 0.737, 0.1216], ["H", "2i", 0.4922, 0.6796, 0.685], ["C", "2i", 0.0294, 0.2763, 0.1711], ["C", "2i", 0.1178, 0.3857, 0.1628], ["C", "2i", 0.2202, 0.0814, 0.2444], ["C", "2i", 0.249, 0.3803, 0.6487], ["C", "2i", 0.2625, 0.3418, 0.201], ["C", "2i", 0.3138, 0.1843, 0.2408], ["C", "2i", 0.3335, 0.4884, 0.6528], ["C", "2i", 0.3495, 0.4591, 0.1993], ["C", "2i", 0.3719, 0.2004, 0.8034], ["C", "2i", 0.4434, 0.4504, 0.7358], ["C", "2i", 0.4627, 0.3007, 0.8114], ["C", "2i", 0.47, 0.434, 0.2608], ["Sb", "2i", 0.0799, 0.0542, 0.7772], ["Cl", "2i", 0.0406, 0.773, 0.4033], ["Cl", "2i", 0.2371, 0.8237, 0.9796], ["Cl", "2i", 0.3023, 0.9173, 0.5708]], "relaxed_in": "r²SCAN+rVV10", "starting_structure": "a measured one from the Crystallography Open Database"}, "values": {"stable_charges": null, "transition_levels": null, "formation_energy_with_fermi_level_at_valence_band_top_eV": null, "formation_energy_with_fermi_level_in_mid_gap_eV": null}, "ground_state": {"method": "r²SCAN+rVV10", "program": "our DFT code", "energy_above_hull_meV_per_atom": 225, "magnetic_order": "none"}, "notes_on_the_results": {"notes": ["Charges from +2 to −2 were calculated, in a supercell of 112 atoms whose images lie 10.2 Å apart. There, at one mean-value k-point, away from Γ, VASP relaxed ten defect structures with PBEsol, and then, with r²SCAN+rVV10, the best at each charge that the defect held. A relaxation stops, often at its first step in the second functional, once it is predicted to gain under 4 meV more in the first or 8 meV in the second, and that gain is counted. One that runs out of steps may have up to 50 meV left. The size correction (after Kumagai and Oba) uses a static permittivity of 4.6 to 8.3 by axis. Of the twelve sites that C has, only three were calculated.", "The band edges are HSE06's, by our DFT code, 2.7 eV apart. Aligned by the mean electrostatic potential, HSE06's valence-band top lies 0.40 eV below r²SCAN+rVV10's, and its conduction-band bottom 0.35 eV above r²SCAN+rVV10's, whose gap is 1.93 eV with the supercell's settings. These values leave out spin–orbit coupling, which hardly changes the ground state's gap. Unless it is said below, a deep level stays put while those edges move, so its depth changes by that edge's shift.", "The defect's levels aren't settled, since at a charge of +2 a run didn't finish or didn't settle, and at a charge of −2 the whole cell rearranged.", "The study goes on without counting those runs of the defect, so none of the numbers below is settled. That leaves no calculated state at a charge of +2 and −2, though one there may be stable. It may lie far lower, so any formation energy below may be far too high, and any charge beyond those that were calculated is a guess. As the Fermi level rises through the gap, the defect's charge goes from +1 to 0. (+1/0) lies 0.94 eV above the valence-band top and 1.74 eV below the conduction-band bottom.", "At a charge of 0, one H atom nearby moves 1.2 Å, into the empty site, and then has 1 C at 1.09 Å. At a charge of +1, with one unpaired electron and 62% of the atoms' spin on five C, one H atom nearby moves 1.5 Å, and then has 1 C at 1.08 Å, while 2 other H atoms move 0.9 to 1.1 Å, and one C and one H have formed a bond of 1.09 Å.", "Formation energy, not settled: 2.74 eV with the Fermi level in mid-gap (1.79 eV at the valence-band top and 2.74 eV at the conduction-band bottom), with a chemical potential, counted from the element at 0 K, of 0.00 eV for C, in equilibrium with elemental C and solid CH₄ from the Materials Project. By these energies the crystal can't form from Cl₂, H₂ and N₂ at 1000 K and 1 bar (−1.20 eV for Cl, −0.71 eV for H and −1.03 eV for N), so, of the growths that its competing phases allow, the one that needs the least of those gases is taken, whether or not it is the best. These energies put the crystal 225 meV per atom above its competing phases of other formulas, so it is taken as level with them, which narrows the chemical potentials' range or fixes them.", "At a charge of +1 the defect can capture an electron from the conduction-band bottom, which frees 1.74 eV. Its luminescence isn't settled, since its levels aren't, so these numbers are only for information. The atoms then move, by 6.4 amu^½ Å in mass-weighted distance, and give 0.49 eV to phonons, so the emission peaks at 1.25 eV. Of that relaxation, 0.16 eV is the correction for the cell's size, mostly for the ions' polarisation beyond it. The motion and its forces are only those within the cell. By the forces that set off that motion, the phonons' mean energy is 89 meV, and so the Huang–Rhys factor is 5.5. That makes the band 0.49 eV wide at half its height in the cold, and 0.51 eV at 300 K. The two states' parabolas cross 0.80 eV up, which is the classical barrier to capture without light. Any error in HSE06's gap passes into these energies.", "At a charge of +2 and −2 at least one starting structure didn't settle, or rearranged the whole cell, and is left out. It didn't settle on every site, so a lower one may have been missed.", "These further numbers aren't settled. A state at a charge of −2 isn't counted, since the whole cell rearranged. If it is counted, then by r²SCAN+rVV10's own states, at +1, 0 and −2, (0/−2) lies 0.98 eV below the conduction-band bottom."], "on_the_method": {"known_error": "This sort of defect wasn't checked systematically, but donors' levels deeper than 0.1 eV were 0.4 eV from measured ones on average, and anion vacancies' 0.6 eV; formation energies were 0.5 eV off for Schottky and Frenkel pairs, nearly all in halides, and a like calculation of neutral oxygen vacancies was 0.8 eV off."}}, "run_times": {"this_property": ["Our DFT code, r²SCAN single point, 2 runs (56 atoms): 11 s (18 k-points) and 27 s (80 k-points) on 16 vCPUs (AMD EPYC).", "Our DFT code, r²SCAN single point with band energies, 2 runs (56 atoms, 18 k-points): 16 s (bands at 30 k-points) and 40 s (bands at 69 k-points) on 16 vCPUs (AMD EPYC).", "Our DFT code, HSE06 single point with band energies (56 atoms, 18 k-points, bands at 2 k-points): 4.7 min on 32 vCPUs (Intel Xeon).", "Our DFT code, r²SCAN single point with band energies (56 atoms, 36 k-points, bands at 4 k-points): 12 s on 16 vCPUs (AMD EPYC).", "Our DFT code, r²SCAN DFPT Γ-point phonons, permittivity and Born charges with their ground state (56 atoms, 3×3×3 k-mesh, further k-points of its own for the field's response): 2.7 min on 16 vCPUs (AMD EPYC).", "pydefect, finite-size charge corrections, 11 runs: 2 to 3 s each on 4 vCPUs, summing to 28 s.", "Its runs, timed or not, include those on the perfect crystal, and any on an element, but not those behind its hull of competing phases."]}}